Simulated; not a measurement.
{"formula": "Tl5AtF8", "space_group": "I-4", "property": "relaxed structure and formation energy", "method": {"name": "r²SCAN", "program": "our DFT code", "known_error": "On oxides and halides in our tests, it missed measured formation enthalpies by 0.07 eV per atom and volumes by 1% on average."}, "notes": ["A learned potential took the relaxation's first steps, and DFT finished it. No distortion of lower symmetry was looked for, except any that an order of spins or orbitals brings, so the crystal may be unstable against one.", "The values with spin–orbit coupling rest on a further run, with no atom moved. All the others leave it out. In our tests on six compounds, our DFT code and VASP differed by 0.01 eV per atom on average in the coupling's effect on the formation energy.", "The hull is built from a list of measured and predicted phases of these elements, in the same method. Most of those were relaxed by a learned potential and then loosely by DFT, which in a few left the potential's cell as it was.", "A label such as Tl1 counts that element's sites, in the structure's order.", "Our list of phases has no other structure of this formula, so none was compared.", "Nearly all the compounds of At from which the hull is built are copies of like elements' compounds, so a missing competing phase is likelier than usual.", "Spin–orbit coupling, left out unless a result names it, is strong in At. In our r²SCAN tests it raised four astatides' formation energies by 0.2 eV per At atom, lowered KAtF₄'s by as much, and narrowed the astatides' gaps by up to 0.9 eV.", "Astatine has no stable isotope, so this crystal is radioactive.", "Without spin–orbit coupling, the gap in r²SCAN of a halide of Tl or Pb is typically about 10% too narrow.", "With spin–orbit coupling a gap in r²SCAN is usually too narrow, so it needn't be nearer the real one than the gap without."], "values": {"formation_energy_eV_per_atom": -1.828, "energy_above_hull_meV_per_atom": 26, "band_gap_eV": 2.82, "gap_is_direct": false, "least_direct_gap_eV": 3.04, "density_g_per_cm3": 7.65, "volume_Å3_per_atom": 21.46, "magnetic_order": "none", "formation_energy_with_spin_orbit_eV_per_atom": -1.773, "band_gap_with_spin_orbit_eV": 2.56, "least_direct_gap_with_spin_orbit_eV": 2.66, "dimensions_of_bonding": 3, "is_polar": false, "nearest_neighbours_Å": {"At–F": 2.11, "Tl–F": 2.47}, "neighbours": {"Tl1": "8 F (4 at 2.77 and 4 at 3.11 Å)", "Tl2": "3 F (1 at 2.47, 1 at 2.51 and 1 at 2.52 Å) [distorted TlF₃ trigonal pyramid]", "At": "4 F at 2.11 Å", "F1": "4 Tl at 2.47 to 2.77 Å", "F2": "1 At at 2.11 Å and 4 Tl at 3.06 to 3.22 Å"}, "shortest_distances_of_other_pairs_Å": {"Tl–Tl": 3.71}, "lowest_mixture_of_other_formulas": [{"formula": "Tl3F5", "space_group": "Pnma", "share_of_atoms": 0.857, "formation_energy_eV_per_atom": -2.007, "structure_is_from": "Alexandria"}, {"formula": "TlF", "space_group": "Pbcm", "share_of_atoms": 0.071, "formation_energy_eV_per_atom": -1.882, "structure_is_from": "the Materials Project"}, {"formula": "At", "share_of_atoms": 0.071}], "energy_above_that_mixture_meV_per_atom": 26}, "structure": {"cell": {"a": 7.87, "c": 9.7}, "sites": [["Tl", "2a", 0, 0, 0], ["Tl", "8g", 0.0595, 0.2546, 0.619], ["At", "2c", 0, 0.5, 0.25], ["F", "8g", 0.0466, 0.3098, 0.8693], ["F", "8g", 0.0727, 0.2413, 0.2467]], "relaxed_in": "r²SCAN", "before_relaxation": {"source": "a guess, made by putting other elements into another crystal's structure, with its cell estimated from like compounds, by learned potentials and a fit to DFT's volumes", "space_group": "I-4", "cell": {"a": 7.838, "c": 9.762}, "sites": [["Tl", "2a", 0, 0, 0], ["Tl", "8g", 0.0633, 0.255, 0.6206], ["At", "2c", 0, 0.5, 0.25], ["F", "8g", 0.0491, 0.3104, 0.8691], ["F", "8g", 0.07, 0.2343, 0.2484]]}}, "notes_on_the_results": {"notes": ["Through its 8 F, Tl1 shares corners with 12 Tl and 4 At. Through its 3 F, Tl2 shares edges with 3 Tl, and corners with 3 Tl (Tl–F–Tl 103 to 138°). Through its 4 F, At shares corners with 4 Tl.", "The formation energy is relative to hcp Tl, solid At₂ (a calculated form, as the solid has never been made) and F₂ molecules.", "The relaxed crystal is itself among the listed phases, one built by analogy with a form of Tl₅IF₈.", "No moments survive from a start with parallel spins.", "The band gap is indirect, from Γ to the zone-boundary point k = (0.5, 0.5, 0). The least direct gap lies at the zone-boundary point k = (0.5, 0.5, 0). Here k is in the reciprocal axes of the conventional cell."]}, "run_times": {"relaxation_and_ground_state": ["The learned potential PET-MAD, first guess at the structure, which DFT may not use (14 atoms): 11 s on 4 vCPUs (AMD EPYC).", "Our DFT code, r²SCAN single point, 2 runs (14 atoms): 5 s (3×3×3 k-mesh) and 21 s (32 k-points, spin-polarised) on 4 vCPUs (AMD EPYC).", "Our DFT code, r²SCAN relaxation (14 atoms, 32 k-points, 18 steps): 91 s on 4 vCPUs (AMD EPYC).", "Our DFT code, r²SCAN relaxation (14 atoms, 5×5×5 k-mesh, 2 steps): 21 s on 16 vCPUs (Intel Xeon).", "Our DFT code, r²SCAN single point with band energies, 4 runs (14 atoms, 3×3×3 k-mesh): from 9 s (bands at 15 k-points) to 16 s (bands at 45 k-points) on 4 vCPUs (AMD EPYC), summing to 44 s.", "Our DFT code, r²SCAN+SOC single point with band energies, 2 runs (14 atoms, 3×3×3 k-mesh): 27 s (bands at 9 k-points) and 1.8 min (with a search for the band edges over many further k-points) on 16 vCPUs.", "Together these used 53 vCPU-minutes."]}}